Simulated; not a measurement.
{"formula": "Rb3AcBi2S6", "space_group": "C2/m", "property": "effective masses", "method": {"name": "r²SCAN+rVV10 without spin–orbit coupling or phonons, as the bare bands' conductivity masses, averaged over each edge's carriers at 300 K", "program": "The DFT code and BoltzTraP2 26.3.1", "known_error": "Without spin–orbit coupling, masses in compounds of Tl, Pb, Bi, Po or At can be far off, and in our tests on two lead chalcogenides were about four times the measured ones or more."}, "notes": ["A carrier's mass is the harmonic mean over directions.", "The distance to the next band is the least at one k-point, among the states within 0.1 eV of the edge.", "Spin–orbit coupling on its heavy atoms can change the masses markedly.", "Coordinates of k are in the reciprocal axes of the conventional cell.", "The remaining notes are on the crystal's structure and ground state.", "Without spin–orbit coupling, the gap in r²SCAN+rVV10 of a compound of Pb, Bi or Po can be far wider than the real one, as it is in PbTe and Bi₂Te₃.", "With spin–orbit coupling a gap in r²SCAN+rVV10 is usually too narrow, so it needn't be nearer the real one than the gap without."], "caution": "Some of these results are doubtful; see the notes after them.", "structure": {"cell": {"a": 7.329, "b": 12.695, "c": 8.039, "beta": 107.72}, "sites": [["Rb", "2a", 0, 0, 0], ["Rb", "4g", 0, 0.3343, 0], ["Bi", "4h", 0, 0.1667, 0.5], ["Ac", "2d", 0, 0.5, 0.5], ["S", "4i", 0.2223, 0, 0.7043], ["S", "8j", 0.2412, 0.327, 0.7045]], "relaxed_in": "r²SCAN+rVV10", "starting_structure": "a calculated one from the Alexandria database"}, "values": {"electron_mass_mₑ": 0.92, "electron_masses_by_direction_mₑ": {"at 4° from a": 0.61, "along b": 0.7, "at 4° from the normal to the ab plane": 4.6}, "electron_density_of_states_mass_mₑ": 1.1, "effective_density_of_conduction_states_at_300_K_per_cm3": 3.1e+19, "conduction_bottom_at": "zone-boundary point k = (0, 0, 0.5)", "distance_to_the_next_conduction_band_eV": 0.76, "hole_mass_mₑ": 2.5, "hole_masses_by_direction_mₑ": {"at 3° from a": 1.6, "along b": 1.8, "at 3° from the normal to the ab plane": 32}, "hole_density_of_states_mass_mₑ": 4.9, "effective_density_of_valence_states_at_300_K_per_cm3": 2.7e+20, "valence_top_at": "near k = (0.05, 0, −0.26)", "distance_to_the_next_valence_band_eV": 0.12}, "ground_state": {"method": "r²SCAN+rVV10", "program": "dft", "energy_above_hull_meV_per_atom": 0, "magnetic_order": "none"}, "notes_on_the_results": {"notes": ["The valence band comes within 0.02 eV of its top at the zone-boundary point k = (0, 0, 0.5) too.", "With spin–orbit coupling the valence top is at Γ, so the holes' masses may differ from these."]}, "run_times": {"this_property": ["r²SCAN+rVV10 single point with band energies, 5 runs (12 atoms, 30 k-points): from 12 s (bands at 55 k-points) to 43 s (bands at 320 k-points) on 16 vCPUs (Intel Xeon), summing to 3.0 min.", "r²SCAN+rVV10 single point with band energies (12 atoms, 30 k-points, bands at 1 k-point): 25 s on 4 vCPUs (Intel Xeon).", "BoltzTraP2, band interpolation and Boltzmann transport (12 atoms, 4 bands, 563 irreducible k-points): 5 s on 4 vCPUs (AMD EPYC).", "Together these used 49 vCPU-minutes."]}}